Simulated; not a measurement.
{"formula": "ZnNi2Se3", "space_group": "P-3m1", "property": "band gap", "method": {"name": "HSE06, without phonons or spin–orbit coupling", "program": "dft", "known_error": "In our tests HSE06 closed several narrow gaps, of up to 0.3 eV, and an optical one of 0.75 eV. A zero can also be false where the real crystal has a lower symmetry."}, "notes": ["The calculation keeps the crystal's symmetry, so it could miss a gap that needs orbitals or charges to order, or atoms to pair."], "structure": {"cell": {"a": 6.998, "c": 4.944}, "sites": [["Zn", "2d", "1/3", "2/3", 0.3425], ["Ni", "1a", 0, 0, 0], ["Ni", "3e", 0.5, 0, 0], ["Se", "6i", 0.1746, 0.8254, 0.7578]], "relaxed_in": "r²SCAN", "starting_structure": "a guess, made by putting other elements into a structure that a learned potential had relaxed, and scaling its cell"}, "values": {"band_gap_eV": 0.0}, "ground_state": {"method": "r²SCAN", "program": "dft", "energy_above_hull_meV_per_atom": 194, "band_gap_eV": 0.0, "magnetic_order": "none"}, "run_times": {"this_property": ["HSE06 single point with band energies (12 atoms, 72 k-points, bands at 6 k-points): 40 s on 16 vCPUs (AMD EPYC).", "HSE06 single point (12 atoms, 72 k-points): 21 s on 16 vCPUs (AMD EPYC).", "Together these used 16 vCPU-minutes."]}}